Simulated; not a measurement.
{"formula": "HfSiO4", "space_group": "I4_1/amd", "property": "a dopant's or impurity's charge states, levels and formation energy", "of": {"defect": "Ba on Si's site"}, "series": ["Guests on Si's site in HfSiO4 (I4_1/amd)", "Ba on Si's site in different crystals"], "results": {"r²SCAN": {"method": {"name": "r²SCAN supercell at one k-point, searched from several starting structures in PBEsol, corrected for its size, and set against HSE06's band edges, with the energies of the states that are stable or nearly so from a larger supercell of 252 atoms", "program": "VASP 6.6.1 for the supercells and the alignment of the band edges, and our DFT code for the host's permittivities, gap in HSE06 and competing phases, with our own scripts for the search, the relaxations and the size correction", "known_error": "As it's run here, against 16 measured levels of s and p elements on a site (12 in Si or Ge), this method was 0.09 eV off on average, or 7% of the gap (34% at worst), where guessing mid-gap is 31% off. That passed our mark. It gave no value for 2 more. The tests of the method as it's run here weren't blind: the calculation, and our rules for which values count, were refined after results on those cases had been seen, though nothing was fitted to them. Localised holes have come out as much as 0.8 eV too deep, which for Zn in Ga₂O₃ was 108% of the measured depth. Formation energies were checked only for 8 interstitial 3d metals in Si, and were 0.43 eV (16%) from measured ones on average, and mostly too low.", "formation_energies": "They are VASP's, all raised by 0.24 eV, which is our DFT code's difference from it on single points at a charge of −2, each with its own elements. That is because VASP's PAW files here are lighter."}, "values": {"host_band_gap_in_HSE06_eV": 7.25, "stable_charges": [3, 2, 1, 0, -1, -2], "transition_levels": [{"charges": "+3/+2", "above_valence_band_eV": 0.91, "below_conduction_band_eV": 6.34}, {"charges": "+2/+1", "above_valence_band_eV": 0.93, "below_conduction_band_eV": 6.32}, {"charges": "+1/0", "above_valence_band_eV": 1.58, "below_conduction_band_eV": 5.67}, {"charges": "0/-1", "above_valence_band_eV": null, "below_conduction_band_eV": null}, {"charges": "-1/-2", "rests_on": "the carrier's orbital in the distorted cell without it, which avoids self-interaction", "above_valence_band_eV": 3.17, "below_conduction_band_eV": 4.07, "kind": "hole localised at the defect"}], "formation_energy_with_fermi_level_at_valence_band_top_eV": {"+4": 6.33, "+3": 5.44, "+2": 6.34, "+1": 7.27, "0": 8.85, "-1": 11.63, "-2": 14.8}, "formation_energy_with_fermi_level_in_mid_gap_eV": 7.55, "growth_for_these_energies": {"favours_the_defect": "most", "chemical_potentials_from_elements_at_0_K_eV": {"Ba": -5.95, "Si": -7.1}, "in_equilibrium_with": ["O₂ gas at 1000 K and 1 bar", "solid BaHfSi₃O₉ from the Materials Project", "solid HfO₂ from the Materials Project"]}, "unpaired_electrons": {"+3": 1, "+2": 2, "+1": 1, "0": 0, "-1": 1, "-2": 0}, "capture_of_a_carrier": {"charge_before": -1, "captures": "electron", "zero_phonon_line_eV": 4.07, "relaxation_energy_eV": 1.32, "mean_phonon_energy_meV": null, "huang_rhys_factor": null, "classical_barrier_to_nonradiative_capture_eV": null, "emission_peak_if_radiative_eV": 2.76, "emission_width_at_300_K_eV": null}}, "bader_charges": {"method": "Bader's partition of r²SCAN's density in our DFT code, on VASP's structures and spins, in units of e. They are usually much smaller than formal charges.", "by_the_cell's_charge": {"+3": {"guest": 1.58, "atom_that_it_replaces": 3.32, "nearest_neighbours": [{"element": "O", "count": 6, "mean_charge": -1.11, "in_the_perfect_crystal": -1.53}]}, "+2": {"guest": 1.58, "atom_that_it_replaces": 3.32, "nearest_neighbours": [{"element": "O", "count": 5, "mean_charge": -1.07, "in_the_perfect_crystal": -1.53}]}, "+1": {"guest": 1.56, "atom_that_it_replaces": 3.32, "nearest_neighbours": [{"element": "O", "count": 4, "mean_charge": -1.05, "in_the_perfect_crystal": -1.53}]}, "0": {"guest": 1.52, "atom_that_it_replaces": 3.32, "nearest_neighbours": [{"element": "O", "count": 4, "mean_charge": -1.15, "in_the_perfect_crystal": -1.53}]}, "−2": {"guest": 1.49, "atom_that_it_replaces": 3.32, "nearest_neighbours": [{"element": "O", "count": 4, "mean_charge": -1.3, "in_the_perfect_crystal": -1.53}]}}}, "second_code": {"method": "Our DFT code repeated the stable states in r²SCAN as single points on VASP's structures and spins, with its own PAW files and its own energies of the elements. It then searched each for a lower electronic state, with the spin free and the atoms held. The structures, the band edges, any change in a larger supercell and any hydrogen-like estimate are taken from the first calculation, so those aren't checked. For a localised carrier only the closed shell at its structure was repeated, since its energy is taken from that.", "levels_above_valence_band": {"(+3/+2)": {"VASP_eV": 0.91, "dft_eV": 0.91, "difference_as_percent_of_the_gap": 0.0}, "(+2/+1)": {"VASP_eV": 0.93, "dft_eV": 0.91, "difference_as_percent_of_the_gap": -0.2}, "(+1/0)": {"VASP_eV": 1.58, "dft_eV": 1.59, "difference_as_percent_of_the_gap": 0.2}, "(−1/−2)": {"VASP_eV": 3.17, "dft_eV": 3.25, "difference_as_percent_of_the_gap": 1.0}}, "formation_energy_from_the_elements_in_mid_gap": {"VASP_eV": 8.46, "dft_eV": 8.71, "difference_as_percent": 2.9}, "search_by_charge": {"+3": "It found no state more than 0.05 eV lower.", "+2": "It found no state more than 0.05 eV lower.", "+1": "It found no state more than 0.05 eV lower.", "0": "It found no state more than 0.05 eV lower.", "−2": "It found no state more than 0.05 eV lower."}}, "g0w0": {"method": "Our DFT code ran G₀W₀ from r²SCAN, without spin–orbit coupling, on the host's own cell, with a k-mesh of 3×3×3, and on the defect's closed shells, with the supercell's 96 sites and one k-point. A closed shell's quasiparticle gives the level with the atoms held, and our own code corrects that for the cell's size, taking its charge as a point. VASP's energy of the relaxation that follows is added where an electron leaves, and subtracted where one arrives. A level that takes several electrons at once is the mean of its steps. These levels weren't converged in the cell's size or checked against measurements, and a d or f level can depend strongly on the functional from which G₀W₀ starts.", "host's_gap_eV": 8.12, "levels": {"(+1/0)": {"r²SCAN's_level_as_percent_of_HSE06's_gap": 22, "G₀W₀'s_level_above_its_valence_band_eV": 1.63, "as_percent_of_its_gap": 20, "steps": [{"from_charge": 0, "to_charge": 1, "G₀W₀'s_level_with_the_atoms_held_eV": 0.89, "r²SCAN's_relaxation_energy_eV": 0.65, "change_in_a_larger_supercell_eV": 0.09}]}}}}, "HSE06": {"method": {"name": "HSE06 supercell at one k-point, with the atoms relaxed from where r²SCAN left them after a search in PBEsol, and also from where the other hybrid did, and corrected for its size, with r²SCAN's changes of energy in a larger supercell of 252 atoms", "program": "Our DFT code, after the semilocal runs in VASP 6.6.1, with our own scripts for the search, the relaxations and the size correction", "known_error": "As it's run here, against 18 measured levels of s and p elements on a site (13 in Si or Ge), this method was 0.08 eV off on average, or 9% of the gap (36% at worst), and mostly too high, where guessing mid-gap is 32% off. That passed our mark. The tests of the method as it's run here weren't blind: the calculation, and our rules for which values count, were refined after results on those cases had been seen, though nothing was fitted to them. It usually binds a localised hole less deeply than the study in r²SCAN does."}, "values": {"host_band_gap_eV": 7.25, "stable_charges": [3, 1, 0, -2], "transition_levels": [{"charges": "+3/+1", "above_valence_band_eV": 0.99, "below_conduction_band_eV": 6.26}, {"charges": "+1/0", "above_valence_band_eV": 1.61, "below_conduction_band_eV": 5.63}, {"charges": "0/-2", "above_valence_band_eV": 3.07, "below_conduction_band_eV": 4.17}]}}, "DD-RSH-CAM": {"method": {"name": "DD-RSH-CAM supercell at one k-point, with the atoms relaxed from where r²SCAN left them after a search in PBEsol, and also from where the other hybrid did, and corrected for its size, with r²SCAN's changes of energy in a larger supercell of 252 atoms", "program": "Our DFT code, after the semilocal runs in VASP 6.6.1, with our own scripts for the search, the relaxations and the size correction", "known_error": "As it's run here, against 16 measured levels of s and p elements on a site (13 in Si or Ge), this method was 0.10 eV off on average, or 10% of the gap (42% at worst), and mostly too high, where guessing mid-gap is 31% off. That passed our mark. It gave no value for 2 more. The tests of the method as it's run here weren't blind: the calculation, and our rules for which values count, were refined after results on those cases had been seen, though nothing was fitted to them. Localised holes have come out over 1 eV too deep, which for Li in MgO is over 150% of the measured depth."}, "values": {"host_band_gap_eV": 8.89, "stable_charges": [3, 1, 0, -2], "transition_levels": [{"charges": "+3/+1", "above_valence_band_eV": 2.13, "below_conduction_band_eV": 6.77}, {"charges": "+1/0", "above_valence_band_eV": 2.8, "below_conduction_band_eV": 6.1}, {"charges": "0/-2", "above_valence_band_eV": 4.19, "below_conduction_band_eV": 4.7}]}}}, "agreement": "The functionals r²SCAN, HSE06 and DD-RSH-CAM agree that this defect can turn positive (a donor level) or negative (an acceptor level), but not on its charges: in r²SCAN it is stable at a charge of +3, +2, +1, 0, −1 and −2; in HSE06 and DD-RSH-CAM at +3, +1, 0 and −2. A level counts here however deep it is, and needn't dope the crystal. Of the levels that can be compared, (+3/+1) differs most: HSE06 and DD-RSH-CAM put it 14% and 24% of the way up their gaps, and differ by 10% of the gap. Levels that aren't settled in r²SCAN are left out of this comparison, and may differ more. These results aren't independent: the hybrids start from r²SCAN's structures and spins, or from each other's, and try no other charge, and r²SCAN takes HSE06's band edges.", "formation_energy_from_the_elements_in_mid_gap": {"about": "The guest comes from its element at 0 K, and any atom that it replaces returns to its own, so no compound limits their chemical potentials. The Fermi level is in the middle of HSE06's gap, and each method has its own lowest charge there. The elements have r²SCAN's structures and magnetic orders in each method, but for weak moments and moves worth under 0.05 eV, and any change that r²SCAN found in a larger supercell is added in each. Unless it's noted otherwise, the r²SCAN and rev-vdW-DF2 values are VASP's, shifted by our DFT code's difference from it on single points in r²SCAN. The HSE06 value comes from the same code and supercells as its levels, with no dispersion forces. The rev-vdW-DF2 value comes from single points in VASP on r²SCAN's structures and spins, at each charge within 0.5 eV of the lowest in r²SCAN. HSE06's and rev-vdW-DF2's formation energies haven't been checked against measurements. The shift of VASP's values is 0.24 eV upwards.", "r²SCAN": {"program": "VASP, shifted towards our DFT code", "charge": -2, "energy_eV": 8.71}, "HSE06": {"program": "our DFT code", "charge": -2, "energy_eV": 8.91, "by_charge_with_fermi_level_at_valence_band_top_eV": {"+3": 6.42, "+1": 8.39, "0": 10.01, "−2": 16.16}}, "rev-vdW-DF2": {"program": "VASP, shifted towards our DFT code", "charge": -2, "energy_eV": 8.31}, "agreement": {"on_the_sign": "they agree", "spread_eV": 0.6, "spread_as_percent_of_the_mean_size": 7}}, "explaining_quantities": {"about": "These are for the first supercell, and the charges that came out stable, except those whose energy is only an estimate. Each functional relaxes from the last one's structure, and stops once it's predicted to gain under 8 meV more (16 in r²SCAN, after its first step), so distances may be a few hundredths of an Å off its own minimum, or still the last one's. One k-point can split bonds that should be equal, by as much as 6% for a soft centre in a narrow gap, and so a splitting of that size doesn't show a real distortion. A guest's move off its site may be false too. Orbitals are Kohn–Sham ones at the supercell's one k-point, which misses the band edges, and count from that functional's own valence-band top with no correction for the cell's charge, so they aren't transition levels. The nearest atoms needn't all be bonded.", "host_band_edges_on_r²SCAN's_structure_with_the_mean_potentials_aligned": {"r²SCAN": {"valence_band_top_eV": 0.0, "conduction_band_bottom_eV": 5.95}, "HSE06": {"valence_band_top_eV": -0.82, "conduction_band_bottom_eV": 6.43}}, "host_static_permittivity_in_r²SCAN_principal_values": [11.6, 11.6, 11.6], "r²SCAN": {"moments_and_shares": "within VASP's atomic spheres", "nearest_atoms_of_the_replaced_atom_Å": {"O": [1.63, 1.63, 1.63, 1.63]}, "by_charge": {"+3": {"nearest_atoms_Å": {"O": [2.37, 2.38, 2.56, 2.59, 2.76, 2.76]}, "guest_off_its_site_Å": 0.89, "largest_move_of_a_host_atom_Å": 1.27, "the_cell's_moment_μB": 1, "moment_on_the_guest_μB": 0.0, "highest_filled_orbital": {"eV": 0.25, "percent_on_the_guest": 1}, "lowest_empty_orbital": {"eV": 0.4, "percent_on_the_guest": 0}}, "+2": {"nearest_atoms_Å": {"O": [2.32, 2.33, 2.41, 2.54, 2.81]}, "guest_off_its_site_Å": 0.81, "largest_move_of_a_host_atom_Å": 1.46, "the_cell's_moment_μB": 2, "moment_on_the_guest_μB": 0.05, "highest_filled_orbital": {"eV": 0.18, "percent_on_the_guest": 1}, "lowest_empty_orbital": {"eV": 1.02, "percent_on_the_guest": 4}}, "+1": {"nearest_atoms_Å": {"O": [2.24, 2.27, 2.35, 2.55]}, "guest_off_its_site_Å": 0.79, "largest_move_of_a_host_atom_Å": 1.52, "the_cell's_moment_μB": 1, "moment_on_the_guest_μB": 0.06, "highest_filled_orbital": {"eV": 0.31, "percent_on_the_guest": 6}, "lowest_empty_orbital": {"eV": 0.88, "percent_on_the_guest": 9}}, "0": {"nearest_atoms_Å": {"O": [2.27, 2.31, 2.39, 2.53]}, "guest_off_its_site_Å": 0.87, "largest_move_of_a_host_atom_Å": 1.57, "the_cell's_moment_μB": 0, "highest_filled_orbital": {"eV": 0.72, "percent_on_the_guest": 8}, "lowest_empty_orbital": {"eV": 4.47, "percent_on_the_guest": 6}}, "-1": {"nearest_atoms_Å": {"O": [2.12, 2.13, 2.41, 2.41]}, "guest_off_its_site_Å": 0.9, "largest_move_of_a_host_atom_Å": 0.78, "percent_of_the_trapped_carrier_on_the_guest": 21}, "-2": {"nearest_atoms_Å": {"O": [2.27, 2.32, 2.35, 2.38, 2.81]}, "guest_off_its_site_Å": 0.8, "largest_move_of_a_host_atom_Å": 1.17, "the_cell's_moment_μB": 0, "highest_filled_orbital": {"eV": 1.38, "percent_on_the_guest": 13}, "lowest_empty_orbital": {"eV": 5.86, "percent_on_the_guest": 2}}}}, "HSE06": {"moments_and_shares": "Hirshfeld's and Voronoi's, in our DFT code", "nearest_atoms_of_the_replaced_atom_Å": {"O": [1.62, 1.62, 1.62, 1.62]}, "by_charge": {"+3": {"nearest_atoms_Å": {"O": [2.34, 2.42, 2.59, 2.66, 2.7, 2.75]}, "guest_off_its_site_Å": 0.92, "largest_move_of_a_host_atom_Å": 1.35, "the_cell's_moment_μB": 1, "moment_on_the_guest_μB": 0.01, "highest_filled_orbital": {"eV": 0.3, "percent_on_the_guest": 1}, "lowest_empty_orbital": {"eV": 2.24, "percent_on_the_guest": 2}}, "+1": {"nearest_atoms_Å": {"O": [2.29, 2.33, 2.34, 2.57, 2.82]}, "guest_off_its_site_Å": 0.81, "largest_move_of_a_host_atom_Å": 1.54, "the_cell's_moment_μB": 1, "moment_on_the_guest_μB": 0.06, "highest_filled_orbital": {"eV": 0.39, "percent_on_the_guest": 6}, "lowest_empty_orbital": {"eV": 2.99, "percent_on_the_guest": 6}}, "0": {"nearest_atoms_Å": {"O": [2.26, 2.28, 2.37, 2.55]}, "guest_off_its_site_Å": 0.86, "largest_move_of_a_host_atom_Å": 1.6, "the_cell's_moment_μB": 0, "highest_filled_orbital": {"eV": 0.79, "percent_on_the_guest": 8}, "lowest_empty_orbital": {"eV": 6.06, "percent_on_the_guest": 12}}, "-2": {"nearest_atoms_Å": {"O": [2.26, 2.3, 2.34, 2.36, 2.81]}, "guest_off_its_site_Å": 0.78, "largest_move_of_a_host_atom_Å": 1.15, "the_cell's_moment_μB": 0, "highest_filled_orbital": {"eV": 1.54, "percent_on_the_guest": 13}, "lowest_empty_orbital": {"eV": 7.14, "percent_on_the_guest": 2}}}}, "DD-RSH-CAM": {"moments_and_shares": "Hirshfeld's and Voronoi's, in our DFT code", "nearest_atoms_of_the_replaced_atom_Å": {"O": [1.61, 1.61, 1.61, 1.61]}, "by_charge": {"+3": {"nearest_atoms_Å": {"O": [2.34, 2.44, 2.61, 2.65, 2.69, 2.75, 2.92]}, "guest_off_its_site_Å": 0.91, "largest_move_of_a_host_atom_Å": 1.33, "the_cell's_moment_μB": 1, "moment_on_the_guest_μB": 0.01, "highest_filled_orbital": {"eV": 0.29, "percent_on_the_guest": 1}, "lowest_empty_orbital": {"eV": 4.64, "percent_on_the_guest": 2}}, "+1": {"nearest_atoms_Å": {"O": [2.29, 2.34, 2.35, 2.56, 2.83]}, "guest_off_its_site_Å": 0.8, "largest_move_of_a_host_atom_Å": 1.55, "the_cell's_moment_μB": 1, "moment_on_the_guest_μB": 0.05, "highest_filled_orbital": {"eV": 0.4, "percent_on_the_guest": 6}, "lowest_empty_orbital": {"eV": 5.21, "percent_on_the_guest": 7}}, "0": {"nearest_atoms_Å": {"O": [2.27, 2.29, 2.38, 2.55]}, "guest_off_its_site_Å": 0.84, "largest_move_of_a_host_atom_Å": 1.6, "the_cell's_moment_μB": 0, "highest_filled_orbital": {"eV": 0.82, "percent_on_the_guest": 8}, "lowest_empty_orbital": {"eV": 7.67, "percent_on_the_guest": 13}}, "-2": {"nearest_atoms_Å": {"O": [2.27, 2.3, 2.32, 2.36, 2.83]}, "guest_off_its_site_Å": 0.73, "largest_move_of_a_host_atom_Å": 1.14, "the_cell's_moment_μB": 0, "highest_filled_orbital": {"eV": 1.67, "percent_on_the_guest": 14}, "lowest_empty_orbital": {"eV": 8.8, "percent_on_the_guest": 2}}}}}, "structure": {"host": {"relaxed_in": "r²SCAN", "relaxed_by": "our DFT code", "origin_choice": 2, "cell": {"a": 6.581, "c": 5.971}, "sites": [["Hf", "4a", 0, 0.75, 0.125], ["Si", "4b", 0, 0.25, 0.375], ["O", "16h", 0, 0.0654, 0.1948]], "starting_structure": "a measured one from the Crystallography Open Database"}, "defect_in_r²SCAN": {"supercell_vectors_Å": [[6.581, -6.581, 5.971], [6.581, 6.581, 5.971], [-6.581, -6.581, 5.971]], "the_16_nearest_atoms_from_the_guest_by_charge_Å": {"+3": [["O", 1.85, -0.7, 1.32], ["O", 0.71, -1.84, -1.32], ["O", 0.68, 1.09, -2.21], ["O", -1.09, -0.74, 2.23], ["O", -0.56, 2.66, 0.43], ["O", -2.66, 0.57, -0.44], ["O", 0.65, 1.41, 2.55], ["O", -1.41, -0.65, -2.56], ["Si", -2.69, -0.64, -1.55], ["Si", 0.65, 2.69, 1.55], ["O", -2.61, -1.8, -0.4], ["O", 1.81, 2.62, 0.4], ["Hf", 0.88, -0.67, 3.16], ["Hf", 0.68, -0.88, -3.16], ["Hf", -3.02, -0.64, 1.37], ["Hf", 0.65, 3.02, -1.37]], "+2": [["O", 1.01, 1.18, -1.73], ["O", 1.97, -0.29, 1.22], ["O", 0.9, -1.57, -1.58], ["O", -1.03, -0.43, 2.29], ["O", -2.58, 0.95, -0.54], ["O", -2.49, -1.42, -0.53], ["O", -0.43, 2.88, 0.27], ["O", -1.29, -0.21, -2.66], ["Si", -2.57, -0.24, -1.67], ["O", 0.76, 1.79, 2.45], ["Hf", -2.91, -0.27, 1.27], ["Hf", 1.03, -0.26, 3.04], ["Hf", 0.83, -0.25, -3.27], ["Si", 0.78, 3.02, 1.38], ["O", -0.44, -3.38, 0.31], ["O", 0.83, -2.33, 2.51]], "+1": [["O", 1.01, 1.24, -1.56], ["O", 0.93, -1.39, -1.53], ["O", 2.0, -0.09, 1.23], ["O", -1.02, -0.3, 2.32], ["O", -2.58, 1.1, -0.56], ["O", -2.54, -1.28, -0.56], ["O", -1.3, -0.07, -2.67], ["O", -0.42, 3.02, 0.25], ["Si", -2.58, -0.09, -1.69], ["Hf", -2.9, -0.11, 1.25], ["Hf", 1.05, -0.09, 3.04], ["O", 0.77, 1.95, 2.44], ["O", -0.44, -3.2, 0.28], ["Hf", 0.84, -0.1, -3.19], ["O", 0.86, -2.17, 2.47], ["Si", 0.79, 3.16, 1.34]], "0": [["O", 1.07, 1.25, -1.57], ["O", 1.01, -1.37, -1.55], ["O", 2.06, -0.07, 1.2], ["O", -0.97, -0.25, 2.32], ["O", -2.55, 1.12, -0.61], ["O", -2.51, -1.26, -0.61], ["O", -1.25, -0.05, -2.71], ["O", -0.37, 3.04, 0.22], ["Si", -2.54, -0.07, -1.74], ["Hf", -2.83, -0.09, 1.22], ["Hf", 1.11, -0.06, 3.0], ["O", -0.39, -3.19, 0.25], ["O", 0.83, 1.97, 2.4], ["Hf", 0.92, -0.08, -3.17], ["O", 0.91, -2.14, 2.42], ["Si", 0.85, 3.18, 1.29]], "-1": [["O", -0.81, -1.2, 1.55], ["O", 1.2, 0.81, -1.56], ["O", 0.7, -1.86, -1.35], ["O", 1.87, -0.71, 1.36], ["O", -2.66, 0.56, -0.38], ["O", -0.56, 2.66, 0.38], ["O", 0.56, 1.42, 2.52], ["O", -1.42, -0.56, -2.52], ["Si", 0.65, 2.69, 1.48], ["Si", -2.69, -0.65, -1.48], ["Hf", 0.67, -0.72, 3.06], ["Hf", 0.72, -0.67, -3.06], ["O", 1.86, 2.67, 0.42], ["O", -2.67, -1.87, -0.42], ["Hf", 0.69, 2.79, -1.65], ["Hf", -2.79, -0.69, 1.65]], "-2": [["O", 1.21, 1.12, -1.56], ["O", 0.9, -1.58, -1.43], ["O", -0.97, -0.44, 2.1], ["O", 1.94, -0.35, 1.33], ["O", -2.62, 0.91, -0.44], ["O", -1.34, -0.24, -2.55], ["O", -0.45, 2.86, 0.36], ["O", -2.54, -1.49, -0.45], ["Si", -2.61, -0.29, -1.55], ["Hf", -2.78, -0.33, 1.47], ["O", 0.74, 1.78, 2.55], ["Hf", 0.84, -0.28, -3.09], ["Hf", 0.81, -0.32, 3.13], ["Si", 0.76, 2.98, 1.45], ["O", -0.49, -3.45, 0.41], ["Hf", 0.8, 3.0, -1.67]]}}}, "notes": {"on all the methods": ["Charges from +4 to −2 were calculated, in a supercell of 96 atoms whose images lie 11.1 Å apart. There, at one mean-value k-point, away from Γ, VASP relaxed 116 defect structures with PBEsol, and then, with r²SCAN, the best at each charge that the defect held. A relaxation stops, often at its first step in the second functional, once it is predicted to gain under 4 meV more in the first or 8 meV in the second (16 after its first step), and that gain is counted. One that runs out of steps may have up to 50 meV left. The size correction (after Kumagai and Oba) uses a static permittivity of 11.6. Of the structures in PBEsol, 76 began from random distortions, at charges of +4, +3, +2, +1, 0, −1 and −2, and eleven of these came to no usable end. Where PBEsol left other forms near the best there, the lowest few were relaxed in r²SCAN too. Last, three in PBEsol began from the best structure of a nearby charge. That stage, with its finds carried to nearby charges, lowered the first supercell's own state by 0.88 eV at +3 and 0.05 eV at −1.", "This Ba has no valence electron left to give once the defect's charge is −2, so at 0 the further holes are on the host's atoms.", "Only the nearest neighbours are listed, so longer bonds may be left out.", "Every value leaves out spin–orbit coupling, which in r²SCAN hardly changes the host's gap.", "The host was relaxed with its symmetry kept. On a coarser k-mesh that both codes took, VASP's gap with the supercell's PAW files differs from our DFT code's in HSE06 by −0.108 eV (−1.5%), and in DD-RSH-CAM by −0.195 eV (−2.2%). The conduction-band bottom is set by our DFT code's gap, so depths below it from VASP's cells would change by as much against VASP's own.", "DD-RSH-CAM's share of exact exchange comes from the electronic permittivity in r²SCAN, and wasn't made self-consistent. Fitted to the screening in the random-phase approximation on r²SCAN's bands, its inverse range is 1.49 Å⁻¹.", "The search can still miss a lower structure. In 91 settled defects of a random sample, twelve further random starting structures at each charge that they held lowered the least energy at some Fermi level by over 0.1 eV in 11, in r²SCAN's first supercell. The median of those falls was 0.4 eV (17% of the gap), and the largest 1.9 eV. Counting unstable charges too, 27 of 424 states fell by over 0.1 eV. This record's values include no such further random structures.", "At a charge of −1, the stage with random starts replaced the search's earlier state, for a gain of under 0.5 eV. That earlier state didn't go on to any larger supercell or hybrid, where it could be the lower. ", "To scale any error here, 0.1 eV is 1.4% of this crystal's gap in HSE06. The tests and other runs of ours that the methods' notes cite mostly used earlier builds of the programs."], "on r²SCAN": ["Aligned by the mean electrostatic potential, HSE06's valence-band top lies 0.82 eV below r²SCAN's, and its conduction-band bottom 0.48 eV above r²SCAN's, whose gap is 5.95 eV with the supercell's settings. Unless it is said below, a deep level stays put while those edges move, so its depth changes by that edge's shift.", "With r²SCAN, VASP also relaxed the states that are stable or nearly so in a larger supercell, of 252 atoms whose images lie 14.5 Å apart, and corrected them likewise. That changed their energies by +0.13 eV at +3, −0.02 eV at +2, −0.12 eV at +1, −0.03 eV at 0, −0.07 eV at −1, −0.08 eV at −1 with the hole trapped, −0.05 eV at −1 with the hole trapped in another way and −0.12 eV at −2. The results include those changes, while the structures and the relaxation that follows a capture are the first cell's. Any other charge takes the change of the nearest one that was repeated without a trapped carrier. Counting from the valence-band top, the first cell alone gave (+3/+1) at 1.04 eV; (+1/0) at 1.49 eV; (0/−1) unsettled at 2.81 eV; (−1/−2) at 3.23 eV. A still larger cell might move (+3/+2), (+2/+1) and the formation energy by up to as much again, either way.", "The level (0/−1) isn't settled, since if the localised hole comes out too deep, it comes out too near the valence band. The crossing (0/−2) doesn't depend on that, and lies 2.97 eV above the valence-band top. At the level (−1/−2) the hole is localised on a pair of O that were 4.54 Å apart. Its energy is taken from the orbital that it empties, in the distorted cell with that orbital filled, since r²SCAN would spread it out, and moves with the valence-band top from r²SCAN to HSE06.", "At a charge of −2, it has 4 O at 2.27 to 2.38 Å, where Si had 4 O at 1.62 Å, and lies 0.8 Å off the site, and 2 O atoms have moved 1.1 to 1.2 Å away from the defect's site. At a charge of 0, it has 4 O at 2.27 to 2.53 Å, where Si had 4 O at 1.62 Å, and lies 0.9 Å off the site, and one O atom has moved 1.6 Å away from the defect's site, and two O have formed a bond of 1.47 Å. At a charge of +1, with one unpaired electron and 62% of the atoms' spin on two O, it has 4 O at 2.24 to 2.55 Å, where Si had 4 O at 1.62 Å, and lies 0.8 Å off the site, and one O atom has moved 1.5 Å away from the defect's site, and two O have formed a bond of 1.46 Å. At a charge of +2, with two unpaired electrons and 75% of the atoms' spin on three O, it has 5 O at 2.32 to 2.81 Å, where Si had 4 O at 1.62 Å, and lies 0.8 Å off the site, and one O atom has moved 1.5 Å away from the defect's site, and two O have formed a bond of 1.45 Å. At a charge of +3, with one unpaired electron and 60% of the atoms' spin on two O, it has 6 O at 2.37 to 2.76 Å, where Si had 4 O at 1.62 Å, and lies 0.9 Å off the site, and 2 O atoms have moved 1.2 to 1.3 Å away from the defect's site, and two O have formed a bond of 1.47 Å. At a charge of −1 the defect has the localised hole. It is shared by two O, which close from 4.54 to 4.22 Å and hold 32% of its orbital each.", "At a charge of −1 the defect can capture an electron from the conduction-band bottom, which frees 4.07 eV. The atoms then move, by 8.1 amu^½ Å in mass-weighted distance, and give 1.32 eV to phonons, so the emission peaks at 2.76 eV. Of that relaxation, 0.37 eV is the correction for the cell's size, mostly for the ions' polarisation beyond it. The motion and its forces are only those within the cell. Any error in HSE06's gap passes into these energies. So this capture's relaxation probably includes a step from one well to another, which one pair of parabolas doesn't describe, and no phonon energy, Huang–Rhys factor, barrier or width is given. The electron is taken from its band's edge, though by this method it first traps itself in this crystal, by 0.55 eV, which would lower the zero-phonon line by as much. In our tests of an earlier version of this method in GaN, emission peaks were 0.15 to 0.9 eV too low, or 4 to 26% of its gap.", "By this method a hole also traps itself in the perfect crystal, by 0.36 eV, so no more than the rest of its depth binds it to the defect.", "These numbers aren't settled, and are only for information. Counted from the valence-band top, the runs put the level (0/−1) at 2.77 eV.", "O₂ is taken as no richer than at 1000 K and 1 bar, and all else is at 0 K.", "The supercell's shape and volume were held, and the strain around this Ba reaches its images, so the formation energies may be too high or too low.", "The size correction reaches 2.7 eV in the first supercell, so the energy at a charge of +4 is less sure. The charges +2 and −1 are stable by 0.20 eV at most, which is within this method's error, so they may not all be stable. HSE06 often makes so wide a gap too narrow, by a few tenths of an eV or, in the widest, by over 2 eV, so levels may lie further from one edge or both than is given, and one just inside the true gap may be missed. The edges' error also passes into the formation energies of charged states, and of those with a shallow or localised carrier.", "At a charge of +3, some of the holes are in a bond between the host's own O atoms. In r²SCAN the lowest such bond that we found in the perfect crystal, calculated likewise, has its own level (+2/0) 0.18 eV below the valence-band top. To move two of the defect's holes into one far away would cost 2.20 eV at +3. The perfect crystal wasn't tried with several such bonds, which may attract each other, so a level at which a second one forms may still be the host's.", "The chemical potentials rest on energies at 0 K in r²SCAN, by our DFT code, of the elements, the host and any competing phases, each relaxed within its symmetry and searched for lower magnetic states in small cells. Those phases were picked from lists of known and predicted crystals by earlier calculations and learned potentials' estimates, so one may have been missed. Unmeasured cells that seem to be only the host with a little of the guest weren't counted.", "Between the charges +3 and +2 this Ba's Bader charge changes by only 0.01 e, so the carriers that make that difference probably lie mostly on the host's atoms.", "Between the charges +2 and +1 this Ba's Bader charge changes by only 0.02 e, so the carriers that make that difference probably lie mostly on the host's atoms.", "Between the charges +1 and 0 this Ba's Bader charge changes by only 0.04 e, so the carriers that make that difference probably lie mostly on the host's atoms.", "Between the charges 0 and −2 this Ba's Bader charge changes by only 0.03 e, so the carriers that make that difference probably lie mostly on the host's atoms."], "on HSE06": ["Our DFT code then relaxed the perfect cell and nine of the defect's structures in HSE06, on the same lattice. The perfect cell's atoms moved by up to 0.01 Å, which gained 0.07 eV, and the defect's structures were given the same moves beforehand. The valence-band top and the gap of 7.24 eV are HSE06's by our DFT code for the crystal's own cell, whose atoms were relaxed likewise, but on a k-mesh and with its symmetry kept. That hardly changed the gap.", "At each structure's end our DFT code searched for a lower electronic state, with the net spin free. The atoms were held in that search, so it can miss a state that is lower only once they have moved. For the states that count it found none more than 0.03 eV lower.", "At a charge of +3 the defect was also relaxed from the structure and spin that it has in DD-RSH-CAM, which gave no clearly lower state that it holds tightly.", "With r²SCAN, VASP also relaxed the states that are stable or nearly so in a larger supercell, of 252 atoms whose images lie 14.5 Å apart, and corrected them likewise. That changed their energies by +0.13 eV at +3, −0.02 eV at +2, −0.12 eV at +1, −0.03 eV at 0, −0.08 eV at −1 and −0.12 eV at −2. HSE06 wasn't run in that cell, and its energies at those charges are given the same changes. A still larger cell might move a level by up to as much again, either way. Any other charge takes the change of the nearest one that was repeated without a trapped carrier. Where its own hole is spread and not trapped, that state takes the change of the one without it.", "As the Fermi level rises through the gap, the defect's charge goes from +3 to +1, then 0, then −2. (+3/+1) lies 0.99 eV above the valence-band top and 6.26 eV below the conduction-band bottom. It takes more than one electron at once (negative U), and there the charge +2 lies 0.26 eV higher. (+1/0) lies 1.61 eV above the valence-band top and 5.63 eV below the conduction-band bottom. (0/−2) lies 3.07 eV above the valence-band top and 4.17 eV below the conduction-band bottom. It takes more than one electron at once (negative U), and there the charge −1 lies 0.10 eV higher.", "Counting from the valence-band top, the study from r²SCAN's energies, in the same gap, has (+3/+2) at 0.90 eV; (+2/+1) at 0.93 eV; (+1/0) at 1.58 eV; (0/−1) unsettled at 2.78 eV; (−1/−2) at 3.17 eV. That study's energy at a charge of −1 isn't plain r²SCAN's, whose self-interaction tends to spread a carrier. The trapped hole's energy is taken from its orbital, as calculated in the same structure without that carrier.", "At a charge of −2, it has 4 O at 2.26 to 2.36 Å, where Si had 4 O at 1.62 Å, and lies 0.8 Å off the site, and 2 O atoms have moved 1.1 to 1.2 Å away from the defect's site. At a charge of 0, it has 4 O at 2.26 to 2.55 Å, where Si had 4 O at 1.62 Å, and lies 0.9 Å off the site, and one O atom has moved 1.6 Å away from the defect's site, and two O have formed a bond of 1.41 Å. At a charge of +1, with one unpaired electron and 65% of the atoms' spin on one O, it has 4 O at 2.29 to 2.57 Å, where Si had 4 O at 1.62 Å, and lies 0.8 Å off the site, and one O atom has moved 1.5 Å away from the defect's site, and two O have formed a bond of 1.42 Å. At a charge of +3, with one unpaired electron and 81% of the atoms' spin on one O, it has 6 O at 2.34 to 2.75 Å, where Si had 4 O at 1.62 Å, and lies 0.9 Å off the site, and 2 O atoms have moved 1.3 Å away from the defect's site, and two O have formed a bond of 1.42 Å.", "The defect's own relaxation in HSE06 gained 0.35 eV at +4, 0.46 eV at +3, 0.05 eV at +2, 0.34 eV at +1, 0.07 eV at 0, 0.02 eV at −1 and 0.02 eV at −2. With self-interaction taken out, the study in r²SCAN traps a hole 3.17 eV from the valence-band top, at a charge of −1. Methods can differ by half an eV or more on such a carrier, even on one structure.", "The following capture's numbers are only for information, and aren't settled, since one of its two states isn't counted as stable. At a charge of 0 the defect can capture an electron from the conduction-band bottom, which frees 4.07 eV. The atoms then move, by 11.7 amu^½ Å in mass-weighted distance, and give 3.16 eV to phonons, so the emission peaks at 0.90 eV. Of that relaxation, 0.31 eV is the correction for the cell's size, mostly for the ions' polarisation beyond it. The motion and its forces are only those within the cell. By the forces that set off that motion, the phonons' mean energy is 38 meV, and so the Huang–Rhys factor is 84. That makes the band 0.81 eV wide at half its height in the cold, and 1.03 eV at 300 K. The two states' parabolas cross 0.06 eV up, which is the classical barrier to capture without light. Any error in HSE06's gap passes into these energies. This capture is at the level (0/−1), 3.18 eV above the valence-band top and 4.07 eV below the conduction-band bottom. That isn't among the levels above, since the state at a charge of −1 misses being stable by 0.10 eV where it comes nearest. In that state, with one unpaired electron and 90% of the atoms' spin on two O and one Ba, it has 4 O at 2.11 to 2.38 Å, where Si had 4 O at 1.62 Å, and lies 0.9 Å off the site, and 2 O atoms have moved 0.8 Å away from the defect's site.", "HSE06 often makes so wide a gap too narrow, by a few tenths of an eV or, in the widest, by over 2 eV, so levels may lie further from one edge or both than is given, and one just inside the true gap may be missed.", "The search can miss holes that are trapped on separate anions, and the hybrid was given a further start for them only where its notes say so, on one choice of atoms. So a state with several holes may lie lower than any here, by some tenths of an eV or more, which would move or add levels on the valence band's side.", "At a charge of +3, some of the holes are in a bond between the host's own O atoms. In HSE06 the lowest such bond that we found in the perfect crystal, calculated likewise, has its own level (+2/0) 0.07 eV below the valence-band top. To move two of the defect's holes into one far away would cost 2.12 eV at +3. The perfect crystal wasn't tried with several such bonds, which may attract each other, so a level at which a second one forms may still be the host's."], "on DD-RSH-CAM": ["Our DFT code then relaxed the perfect cell and nine of the defect's structures in DD-RSH-CAM, on the same lattice. The perfect cell's atoms moved by up to 0.01 Å, which gained 0.30 eV, and the defect's structures were given the same moves beforehand. The valence-band top and the gap of 8.89 eV are DD-RSH-CAM's by our DFT code for the crystal's own cell, whose atoms were relaxed likewise, but on a k-mesh and with its symmetry kept. That narrowed the gap by 0.03 eV. DD-RSH-CAM's share of exact exchange falls from 100% at short range to 27% at long range, which is the inverse of the crystal's electronic permittivity, and is half way between at 0.3 Å. Where a band edge is made of d levels whose shell isn't full, DD-RSH-CAM's gap can be far too wide: by 1 to 3 eV in the monoxides from MnO to NiO (Liu et al., 2020, J. Phys.: Condens. Matter 32, 015502). In our tests it is 0.7 eV too wide in TiO₂, whose shell is empty, and in LiCoO₂, whose cobalt has no moment, it is 6.5 eV where HSE06 gives 4.2.", "At each structure's end our DFT code searched for a lower electronic state, with the net spin free. The atoms were held in that search, so it can miss a state that is lower only once they have moved. For the states that count it found none more than 0.03 eV lower.", "At a charge of +3 the defect was also relaxed from the structure and spin that it has in HSE06, which gave no clearly lower state that it holds tightly.", "With r²SCAN, VASP also relaxed the states that are stable or nearly so in a larger supercell, of 252 atoms whose images lie 14.5 Å apart, and corrected them likewise. That changed their energies by +0.13 eV at +3, −0.02 eV at +2, −0.12 eV at +1, −0.03 eV at 0, −0.08 eV at −1 and −0.12 eV at −2. DD-RSH-CAM wasn't run in that cell, and its energies at those charges are given the same changes. A still larger cell might move a level by up to as much again, either way. Any other charge takes the change of the nearest one that was repeated without a trapped carrier. Where its own hole is spread and not trapped, that state takes the change of the one without it.", "As the Fermi level rises through the gap, the defect's charge goes from +3 to +1, then 0, then −2. (+3/+1) lies 2.13 eV above the valence-band top and 6.77 eV below the conduction-band bottom. It takes more than one electron at once (negative U), and there the charge +2 lies 0.20 eV higher. (+1/0) lies 2.80 eV above the valence-band top and 6.10 eV below the conduction-band bottom. (0/−2) lies 4.19 eV above the valence-band top and 4.70 eV below the conduction-band bottom. It takes more than one electron at once (negative U), and there the charge −1 lies 0.25 eV higher.", "Counting from the valence-band top, the study from r²SCAN's energies, in HSE06's gap of 7.2 eV, has (+3/+2) at 0.90 eV; (+2/+1) at 0.93 eV; (+1/0) at 1.58 eV; (0/−1) unsettled at 2.78 eV; (−1/−2) at 3.17 eV. That puts (+3/+2) 6.34 eV, (+2/+1) 6.32 eV, (+1/0) 5.66 eV and (−1/−2) 4.07 eV below HSE06's conduction-band bottom. That study's energy at a charge of −1 isn't plain r²SCAN's, whose self-interaction tends to spread a carrier. The trapped hole's energy is taken from its orbital, as calculated in the same structure without that carrier.", "At a charge of −2, it has 4 O at 2.27 to 2.36 Å, where Si had 4 O at 1.61 Å, and lies 0.7 Å off the site, and 2 O atoms have moved 1.1 Å away from the defect's site. At a charge of 0, it has 4 O at 2.27 to 2.55 Å, where Si had 4 O at 1.61 Å, and lies 0.8 Å off the site, and one O atom has moved 1.6 Å away from the defect's site, and two O have formed a bond of 1.40 Å. At a charge of +1, with one unpaired electron and 74% of the atoms' spin on one O, it has 4 O at 2.29 to 2.56 Å, where Si had 4 O at 1.61 Å, and lies 0.8 Å off the site, and one O atom has moved 1.5 Å away from the defect's site, and two O have formed a bond of 1.40 Å. At a charge of +3, with one unpaired electron and 87% of the atoms' spin on one O, it has 6 O at 2.34 to 2.75 Å, where Si had 4 O at 1.61 Å, and lies 0.9 Å off the site, and 2 O atoms have moved 1.3 Å away from the defect's site, and two O have formed a bond of 1.41 Å.", "At a charge of +4 it can rearrange, but the best such structure that was found misses being stable by 0.68 eV where it comes nearest: it has 2 O at 1.86 Å, where Si had 4 O at 1.61 Å (of which 2 O are now 2.57 to 2.66 Å away), and lies 0.9 Å off the site, and one O atom has moved 1.7 Å off its site, and two O have formed a bond of 1.36 Å.", "The defect's own relaxation in DD-RSH-CAM gained 0.81 eV at +4, 0.74 eV at +3, 0.14 eV at +2, 0.59 eV at +1, 0.14 eV at 0, 0.05 eV at −1 and 0.08 eV at −2. With self-interaction taken out, the study in r²SCAN traps a hole 3.17 eV from the valence-band top, at a charge of −1. Methods can differ by half an eV or more on such a carrier, even on one structure.", "The following capture's numbers are only for information, and aren't settled, since one of its two states isn't counted as stable. At a charge of 0 the defect can capture an electron from the conduction-band bottom, which frees 4.45 eV. The atoms then move, by 11.5 amu^½ Å in mass-weighted distance, and give 3.01 eV to phonons, so the emission peaks at 1.44 eV. Of that relaxation, 0.31 eV is the correction for the cell's size, mostly for the ions' polarisation beyond it. The motion and its forces are only those within the cell. By the forces that set off that motion, the phonons' mean energy is 36 meV, and so the Huang–Rhys factor is 83. That makes the band 0.78 eV wide at half its height in the cold, and 1.00 eV at 300 K. The two states' parabolas cross 0.17 eV up, which is the classical barrier to capture without light. Any error in DD-RSH-CAM's gap passes into these energies. This capture is at the level (0/−1), 4.44 eV above the valence-band top and 4.45 eV below the conduction-band bottom. That isn't among the levels above, since the state at a charge of −1 misses being stable by 0.25 eV where it comes nearest. In that state, with one unpaired electron and 91% of the atoms' spin on two O and one Ba, it has 4 O at 2.11 to 2.39 Å, where Si had 4 O at 1.61 Å, and lies 0.9 Å off the site, and 2 O atoms have moved 0.8 Å away from the defect's site.", "The search can miss holes that are trapped on separate anions, and the hybrid was given a further start for them only where its notes say so, on one choice of atoms. So a state with several holes may lie lower than any here, by some tenths of an eV or more, which would move or add levels on the valence band's side.", "At a charge of +3, some of the holes are in a bond between the host's own O atoms. In DD-RSH-CAM the lowest such bond that we found in the perfect crystal, calculated likewise, has its own level (+2/0) 0.98 eV above the valence-band top. To move two of the defect's holes into one far away would cost 2.29 eV at +3. The perfect crystal wasn't tried with several such bonds, which may attract each other, so a level at which a second one forms may still be the host's."]}, "run_times": ["HSE06 single point, with a search for lower states, in our DFT code, 2 runs (96 atoms): 658 to 2,812 s each on 8 vCPUs (AMD EPYC, Intel Xeon).", "HSE06 relaxation, with a search for lower states, in our DFT code, 10 runs (96 atoms): 410 to 6,343 s each on 8 vCPUs (AMD EPYC, Intel Xeon).", "HSE06 band edges of the host in our DFT code (12 atoms): 18 s on 16 vCPUs (AMD EPYC).", "HSE06 relaxation of the host's own cell in our DFT code (12 atoms): 39 s on 8 vCPUs (AMD EPYC).", "HSE06 band edges of the host in our DFT code (12 atoms): 88 s on 8 vCPUs (Intel Xeon).", "DD-RSH-CAM single point, with a search for lower states, in our DFT code, 2 runs (96 atoms): 839 to 1,182 s each on 8 vCPUs (AMD EPYC).", "DD-RSH-CAM relaxation, with a search for lower states, in our DFT code, 10 runs (96 atoms): 620 to 11,287 s each on 8 vCPUs (AMD EPYC, Intel Xeon).", "DD-RSH-CAM band edges of the host in our DFT code (12 atoms): 33 s on 16 vCPUs (AMD EPYC).", "DD-RSH-CAM relaxation of the host's own cell in our DFT code (12 atoms): 637 s on 8 vCPUs (Intel Xeon).", "DD-RSH-CAM band edges of the host in our DFT code (12 atoms): 148 s on 8 vCPUs (Intel Xeon).", "HSE06 single point of a reference in our DFT code, 2 runs (1 to 2 atoms): 11 to 19 s each on 8 vCPUs (AMD EPYC).", "r²SCAN single point, with a search for lower states, in our DFT code, 7 runs (96 atoms): 58 to 192 s each on 8 vCPUs (AMD EPYC, Intel Xeon).", "r²SCAN single point of a reference in our DFT code, 2 runs (1 to 2 atoms): 2 to 3 s each on 8 vCPUs (AMD EPYC).", "G₀W₀ of the host in our DFT code (12 atoms): 10 s on 16 vCPUs (AMD EPYC).", "G₀W₀ of a doped supercell in our DFT code (96 atoms): 217 s on 16 vCPUs (Intel Xeon)."]}